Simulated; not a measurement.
{"material": "amorphous SiO₂/largely crystalline HfO₂ with an oxide layer of 50% B and 50% In", "family": "dipole layers between amorphous silica and largely crystalline hafnia", "design": {"dopant": "B", "codopant": "In", "share": 50}, "added_cations_1e14_per_cm2": {"B": 3.63, "In": 3.63}, "method": "Learned potentials made this structure. NEP89 quenched the two films, and PET-MAD relaxed them, and then, with every mass set to 25 u, melted the middle of the stack at 5000 K, held it at 3200 K for 4.5 ps, cooled it to 1400 K in 9 ps and then to 100 K, and relaxed it. r²SCAN at 500 eV (PAW, Γ point, dipole correction) then relaxed it for up to 12 steps, towards 0.12 eV/Å. Atoms tagged 0 stayed where the potentials put them, and those tagged 2 moved as one body. The undoped stacks' and crystalline oxides' values were calculated beforehand in the DFT code, with the same PAW files. A threshold shift is the vacuum step of a blank, which is the same stack with a layer of HfO₂, less this stack's.", "check_against_measurements": "This method missed its check: for six elements, differences between mean shifts were 0.32 V off, where 0.25 was allowed and predicting no change gives 0.44. That supports a large change's direction, and not its size. The other quantities are unchecked. No measured shift was compared for B. No measured shift was compared for In.", "limits": "There is no silicon channel, gate metal or fixed charge, and the layer was put at the interface by hand. The potentials have no explicit long-range electrostatics. PET-MAD's energies favour large dipoles more than r²SCAN's do, so it probably exaggerates differences between layers. The slab's free faces can set its gap. The melt's height is fixed by an assumed volume for each oxide, which the added thickness mostly repeats.", "note": "This is one small glass. Its step scatters from glass to glass by 0.6 to 1.2 V, depending on the layer, so only the mean of many is a prediction. A state's shares are as the DFT code divides it among the atoms, and another division would give other shares.", "zero_of_the_shifts": "The blank only adds HfO₂ to HfO₂, which should shift nothing, yet its vacuum step lies 0.26 ± 0.05 V from that of the stack with no layer, for an unknown cause. So the zero of these shifts is unsure by about that much, and those from the blank were mostly more negative than the measured ones. This layer's mean shift is negative from the blank and positive from the stack with no layer, so the calculation doesn't show which way it moves a threshold.", "threshold_shift_of_all_cells_V": {"mean": -0.071, "standard_error": 0.074, "cells": 126, "mean_from_the_stack_with_no_layer": 0.189}, "r2SCAN": {"vacuum_step_hafnia_less_silica_eV": -1.938, "slab_gap_eV": 3.324, "highest_filled_state_shares": {"O": 0.96, "Si": 0.0, "Hf": 0.04, "In": 0.0, "B": 0.0}, "lowest_empty_state_shares": {"O": 0.5, "Si": 0.0, "Hf": 0.13, "In": 0.36, "B": 0.01}, "threshold_shift_V": 0.345, "largest_force_left_eV_per_angstrom": 0.102, "dopants": {"B": {"effective_coordination_number": 2.94, "oxygen_bond_angstrom": 1.373, "share_of_its_oxygens_on_Si": 0.18, "share_of_its_oxygens_on_Hf": 0.73}, "In": {"effective_coordination_number": 4.36, "oxygen_bond_angstrom": 2.093, "share_of_its_oxygens_on_Si": 0.44, "share_of_its_oxygens_on_Hf": 0.62}}, "Si_O_Si_bridges": 43, "oxygens_on_one_Si": 10, "O_O_bonds": 0}, "structure_from_the_learned_potentials": {"cell_angstrom": [10.5, 10.5, 29.0], "elements": "O O O Si O Si O Si O O O Si Si O Si O Si O O Si O O O Si Si O O O Si Si O Si O Si O Si O Si O Si O O Si O Si O O O O Si O O O O O O O O O O Si O Si O Si O O O O O Si O O O O O Hf O Hf Hf Hf Hf O O O O Hf O O Hf O O Hf O O Hf O O Hf O O O Hf O O O O Hf O Hf Hf O O O Hf O Hf O Hf O Hf O O Hf O O O O O O O O O O Hf Hf O Hf O Hf O O Hf O O In O B O O O In O O B O In O B B O O In O", "tags": "00010110010111000001011011011100011010101001101101001010110000110101000111112111221121212222221222112111212122122211121211122221211211212212211211111111111111111111", "positions_angstrom": [[5.747, 2.725, 7.743], [1.735, 3.892, 5.774], [0.318, 4.396, 7.921], [6.375, 2.907, 9.228], [6.294, 5.914, 7.603], [4.301, 8.964, 9.023], [2.03, 3.847, 10.044], [0.259, 4.372, 6.293], [9.318, 0.576, 5.512], [3.711, 4.612, 13.368], [5.131, 6.697, 5.507], [1.952, 8.413, 12.023], [0.946, 4.84, 9.374], [0.108, 0.569, 12.619], [8.843, 1.992, 6.173], [10.344, 5.91, 5.89], [7.461, 5.685, 8.705], [9.013, 8.357, 6.152], [1.593, 8.544, 7.876], [5.853, 8.638, 13.699], [6.5, 4.325, 5.552], [5.077, 10.083, 13.647], [0.934, 8.462, 13.306], [5.953, 2.95, 6.154], [1.723, 7.872, 9.354], [7.163, 8.828, 14.618], [3.918, 0.04, 8.739], [10.273, 5.071, 10.506], [10.275, 4.561, 12.042], [7.064, 0.478, 10.911], [9.634, 3.344, 5.683], [9.035, 6.769, 6.354], [1.346, 0.962, 8.545], [2.518, 5.757, 13.249], [5.29, 3.405, 10.293], [6.416, 5.857, 5.974], [0.941, 8.378, 10.702], [2.049, 9.017, 6.394], [7.045, 1.47, 9.614], [10.226, 0.905, 8.576], [7.241, 6.7, 10.032], [4.352, 7.884, 7.846], [3.193, 3.701, 6.502], [1.584, 6.304, 9.11], [6.781, 8.135, 10.696], [0.735, 9.336, 5.536], [5.481, 0.373, 11.315], [7.747, 9.471, 10.756], [9.304, 1.963, 7.742], [9.648, 1.443, 11.708], [8.743, 6.346, 7.927], [9.842, 10.011, 7.849], [10.012, 2.989, 12.039], [4.4, 3.028, 5.589], [6.193, 7.974, 12.226], [3.531, 5.275, 6.983], [3.184, 8.28, 9.943], [5.707, 8.792, 9.695], [7.236, 1.981, 5.838], [2.794, 10.474, 6.501], [9.833, 9.723, 6.249], [7.792, 6.409, 5.399], [4.255, 0.212, 12.389], [3.019, 9.65, 12.125], [3.943, 6.858, 6.609], [9.877, 1.085, 10.136], [7.516, 4.09, 9.022], [2.736, 6.946, 12.181], [2.828, 7.73, 5.796], [3.059, 2.506, 7.624], [2.815, 0.906, 7.854], [8.05, 1.201, 11.994], [3.182, 1.732, 17.217], [0.655, 1.06, 16.144], [2.257, 9.476, 15.482], [3.822, 9.211, 17.455], [0.453, 5.587, 23.171], [5.327, 4.701, 15.195], [5.651, 5.156, 17.155], [0.4, 4.107, 19.505], [2.204, 8.252, 22.066], [7.452, 5.588, 23.171], [9.451, 7.251, 17.719], [9.86, 9.058, 15.584], [7.454, 6.84, 21.587], [2.848, 0.32, 19.251], [9.202, 8.251, 22.069], [5.68, 2.905, 19.968], [7.451, 4.116, 21.783], [5.7, 3.0, 22.073], [0.452, 9.366, 21.783], [9.201, 4.44, 23.598], [7.454, 0.336, 23.177], [7.45, 1.589, 21.595], [9.038, 6.52, 15.015], [0.453, 0.335, 23.177], [5.707, 9.688, 23.598], [2.203, 4.438, 23.6], [4.026, 9.169, 19.421], [2.176, 3.121, 19.842], [7.455, 9.369, 21.78], [7.43, 8.987, 17.921], [9.075, 5.085, 16.897], [3.484, 3.243, 15.361], [5.698, 1.632, 23.549], [6.304, 5.442, 19.179], [2.201, 6.88, 23.538], [0.362, 8.133, 19.058], [5.702, 6.883, 23.54], [3.951, 5.588, 23.169], [7.456, 3.691, 19.377], [3.949, 4.114, 21.78], [9.2, 9.687, 23.601], [9.204, 1.63, 23.549], [2.112, 0.002, 17.225], [9.027, 8.418, 19.976], [3.529, 7.802, 15.96], [2.2, 1.628, 23.551], [8.167, 8.218, 16.17], [5.7, 4.442, 23.595], [3.917, 2.043, 19.338], [5.369, 0.335, 19.409], [4.87, 7.69, 14.565], [2.2, 2.997, 22.076], [0.452, 6.839, 21.585], [3.953, 6.84, 21.585], [2.205, 9.686, 23.596], [9.147, 5.343, 12.927], [9.205, 6.881, 23.543], [8.075, 1.17, 18.616], [2.242, 8.292, 19.903], [0.452, 1.588, 21.594], [1.57, 7.527, 17.169], [5.922, 8.328, 19.908], [9.2, 3.0, 22.074], [7.629, 7.004, 19.104], [3.95, 1.589, 21.593], [5.705, 8.252, 22.066], [8.888, 5.32, 19.2], [3.955, 0.335, 23.176], [3.957, 9.368, 21.782], [9.28, 3.007, 20.054], [7.216, 10.17, 19.557], [0.452, 4.115, 21.783], [2.398, 6.45, 14.728], [3.526, 3.158, 11.198], [0.416, 9.963, 18.285], [1.161, 6.23, 17.445], [7.447, 3.82, 17.414], [3.561, 1.658, 12.536], [4.266, 6.511, 17.24], [0.561, 10.346, 14.381], [7.283, 6.439, 16.982], [4.409, 3.529, 17.643], [8.959, 5.296, 14.275], [1.182, 4.926, 12.83], [9.78, 1.377, 17.599], [1.095, 5.904, 18.78], [4.228, 4.189, 14.651], [3.694, 2.875, 16.658], [0.601, 5.525, 16.438], [8.85, 4.226, 15.073], [0.517, 7.357, 15.066], [10.285, 3.434, 17.733]]}, "structure_after_r2SCAN": {"cell_angstrom": [10.5, 10.5, 29.0], "elements": "O O O Si O Si O Si O O O Si Si O Si O Si O O Si O O O Si Si O O O Si Si O Si O Si O Si O Si O Si O O Si O Si O O O O Si O O O O O O O O O O Si O Si O Si O O O O O Si O O O O O Hf O Hf Hf Hf Hf O O O O Hf O O Hf O O Hf O O Hf O O Hf O O O Hf O O O O Hf O Hf Hf O O O Hf O Hf O Hf O Hf O O Hf O O O O O O O O O O Hf Hf O Hf O Hf O O Hf O O In O B O O O In O O B O In O B B O O In O", "tags": "00010110010111000001011011011100011010101001101101001010110000110101000111112111221121212222221222112111212122122211121211122221211211212212211211111111111111111111", "positions_angstrom": [[5.747, 2.725, 7.743], [1.735, 3.892, 5.774], [0.318, 4.396, 7.921], [6.373, 2.908, 9.224], [6.294, 5.914, 7.603], [4.301, 8.968, 9.01], [1.948, 3.859, 10.109], [0.259, 4.372, 6.293], [9.318, 0.576, 5.512], [3.445, 4.448, 13.161], [5.131, 6.697, 5.507], [1.864, 8.355, 11.932], [0.934, 4.856, 9.353], [0.078, 0.67, 12.606], [8.843, 1.992, 6.173], [10.344, 5.91, 5.89], [7.461, 5.685, 8.705], [9.013, 8.357, 6.152], [1.593, 8.544, 7.876], [5.736, 8.579, 13.615], [6.5, 4.325, 5.552], [4.924, 10.001, 13.624], [0.783, 8.364, 13.163], [5.953, 2.95, 6.154], [1.743, 7.845, 9.316], [7.051, 8.802, 14.512], [3.918, 0.04, 8.739], [10.198, 5.153, 10.394], [10.069, 4.603, 11.9], [7.015, 0.459, 10.912], [9.634, 3.344, 5.683], [9.035, 6.769, 6.354], [1.346, 0.962, 8.545], [2.33, 5.676, 13.096], [5.281, 3.413, 10.28], [6.416, 5.857, 5.974], [0.887, 8.355, 10.599], [2.049, 9.017, 6.394], [7.0, 1.453, 9.619], [10.226, 0.905, 8.576], [7.233, 6.696, 10.02], [4.352, 7.884, 7.846], [3.193, 3.701, 6.502], [1.648, 6.278, 9.072], [6.761, 8.132, 10.656], [0.735, 9.336, 5.536], [5.435, 0.318, 11.323], [7.725, 9.462, 10.78], [9.304, 1.963, 7.742], [9.574, 1.46, 11.668], [8.743, 6.346, 7.927], [9.842, 10.011, 7.849], [9.875, 3.031, 11.887], [4.4, 3.028, 5.589], [6.093, 7.95, 12.145], [3.531, 5.275, 6.983], [3.189, 8.273, 9.936], [5.733, 8.817, 9.629], [7.236, 1.981, 5.838], [2.794, 10.474, 6.501], [9.833, 9.723, 6.249], [7.792, 6.409, 5.399], [4.158, 0.154, 12.345], [2.908, 9.599, 12.098], [3.943, 6.858, 6.609], [9.832, 1.049, 10.121], [7.516, 4.09, 9.022], [2.62, 6.869, 12.059], [2.828, 7.73, 5.796], [3.059, 2.506, 7.624], [2.815, 0.906, 7.854], [7.989, 1.194, 11.995], [3.111, 1.472, 16.97], [0.516, 0.903, 16.035], [2.108, 9.284, 15.316], [3.687, 9.032, 17.258], [0.296, 5.256, 22.919], [5.077, 4.531, 14.962], [5.485, 4.959, 16.92], [0.246, 3.878, 19.275], [2.047, 7.92, 21.814], [7.295, 5.257, 22.919], [9.306, 7.008, 17.492], [9.726, 8.91, 15.442], [7.297, 6.509, 21.335], [2.683, 0.082, 19.042], [9.046, 7.92, 21.817], [5.536, 2.62, 19.716], [7.294, 3.785, 21.531], [5.543, 2.669, 21.821], [0.295, 9.035, 21.531], [9.044, 4.109, 23.346], [7.297, 0.004, 22.925], [7.294, 1.258, 21.343], [8.875, 6.412, 14.804], [0.296, 0.004, 22.925], [5.55, 9.357, 23.346], [2.046, 4.107, 23.349], [3.866, 8.916, 19.208], [2.01, 2.848, 19.591], [7.298, 9.038, 21.528], [7.296, 8.779, 17.745], [8.917, 4.873, 16.651], [3.237, 3.064, 15.156], [5.54, 1.301, 23.298], [6.139, 5.163, 18.939], [2.044, 6.549, 23.287], [0.206, 7.896, 18.833], [5.545, 6.552, 23.289], [3.794, 5.256, 22.917], [7.302, 3.406, 19.102], [3.792, 3.783, 21.529], [9.044, 9.356, 23.349], [9.047, 1.299, 23.298], [1.958, -0.199, 17.052], [8.876, 8.12, 19.752], [3.414, 7.632, 15.791], [2.043, 1.297, 23.3], [8.037, 8.054, 16.001], [5.543, 4.111, 23.343], [3.768, 1.803, 19.083], [5.202, 0.072, 19.197], [4.797, 7.559, 14.441], [2.043, 2.666, 21.824], [0.295, 6.508, 21.334], [3.796, 6.509, 21.334], [2.048, 9.354, 23.344], [8.835, 5.317, 12.685], [9.048, 6.55, 23.291], [7.835, 0.987, 18.393], [2.085, 8.021, 19.663], [0.295, 1.256, 21.342], [1.416, 7.313, 16.963], [5.76, 8.058, 19.672], [9.044, 2.669, 21.823], [7.453, 6.738, 18.883], [3.792, 1.258, 21.342], [5.548, 7.92, 21.815], [8.716, 5.062, 18.97], [3.798, 0.004, 22.924], [3.8, 9.036, 21.531], [9.139, 2.731, 19.796], [7.043, 9.949, 19.359], [0.296, 3.784, 21.532], [2.296, 6.324, 14.585], [3.508, 3.136, 11.15], [0.246, 9.738, 18.118], [0.998, 6.007, 17.196], [7.282, 3.595, 17.148], [3.486, 1.605, 12.457], [4.144, 6.347, 17.087], [0.425, 10.207, 14.266], [7.124, 6.233, 16.769], [4.221, 3.344, 17.406], [8.698, 5.226, 14.036], [0.878, 5.025, 12.814], [9.601, 1.167, 17.465], [0.935, 5.646, 18.521], [3.973, 4.01, 14.448], [3.521, 2.667, 16.431], [0.433, 5.332, 16.169], [8.556, 4.135, 14.802], [0.37, 7.203, 14.877], [10.125, 3.237, 17.497]]}, "run_times": ["melt and quench of 2 cells with the learned potential PET-MAD, 64 runs (164 atoms): 2,041 to 6,182 s each on 4 vCPUs (AMD EPYC, Intel Xeon).", "r²SCAN relaxation, 128 runs (164 atoms): 115 to 1,090 s each on 16 vCPUs (AMD EPYC, Intel Xeon).", "HSE06 single point, 4 runs (164 atoms): 442 to 849 s each on 16 vCPUs (AMD EPYC, Intel Xeon)."]}